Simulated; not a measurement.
{"material": "amorphous Zn₆₁Sn₃₉ oxide", "family": "amorphous oxide semiconductors", "design": {"base": "Sn", "second": "Zn", "second_percent": 61, "third": null, "third_percent": 0, "fourth": null, "fourth_percent": 0}, "nominal_atomic_percent": {"O": 58.16, "Sn": 16.32, "Zn": 25.52}, "method": "One cell of this glass, which learned potentials quenched from the melt and DFT then relaxed. One cell's values scatter about the glass's. Springs kept the hot anions from pairing. So fast a quench leaves more disorder than a real glass has, and the composition may really crystallise or unmix. VASP then calculated the cells in r²SCAN+rVV10 at one k-point, without spin. A cell counts as relaxed if no force is over 0.15 eV/Å. A learned potential proposes how the ions follow a strain or a field, and directions in which it slides are pinned. That can leave one cell's modulus a fifth too high. The moduli are Voigt's averages, an upper bound. Neighbours are counted within 1.32 times the cation's usual distance to its three nearest anions, and their means are over the cations. The mean bond length averages each kind of bond's median. The formation energy is from the elements' crystals and molecules, whose runs had their own cutoff and k-meshes, with no correction. The electrons' responses are plain r²SCAN's. The spectrum is of independent electrons on a finer mesh, with the empty bands raised by HSE06's shift. Tauc's line is fitted where α is 30,000 to 200,000 per cm, and no gap is given where it ends well below the cells' lowest transitions. The index is at 633 nm, from ε∞ in a finite field, with that spectrum's dispersion.", "check_against_measurements": {"summary": "Against measurements on dense films and bulk glasses of oxides and oxynitrides, this method's mean error, and its root-mean-square error in a change, were: density 1% low and 5% (45 cases); Young's modulus 18% low and 21% (29 cases); index 1% high and 3% (34 cases); dielectric constant κ 3% low and 37% (76 cases); Tauc gap 13% low and 23% (31 cases, and 1 with no value). Over amorphous materials of all sorts, they were 1% high and 2% for 50 bond lengths, and 1% high and 13% for 53 coordination numbers. No formation energy or thermal conductivity was compared.", "properties": {"density": {"bar": "met", "least_change_taken_as_resolved": "12%"}, "Young's modulus": {"bar": "missed, with an error in a change of 21% (23% among films), against a bar of 11% and 64% for predicting no change", "least_change_taken_as_resolved": "26%"}, "refractive index": {"bar": "missed, with an error in a change of 4.1% among films, against a bar of 3.5% and 19% for predicting no change", "least_change_taken_as_resolved": "7%"}, "dielectric constant κ": {"bar": "missed, with an error in a change of 37% (45% among films), against a bar of 15% and 90% for predicting no change", "least_change_taken_as_resolved": "57%"}, "mean bond length": {"bar": "missed, with an error in a change of 2.7% among films, against a bar of 2% and 22% for predicting no change", "least_change_taken_as_resolved": "4%"}, "mean coordination number": {"bar": "missed, with an error in a change of 13% (15% among films), against a bar of 10% and 69% for predicting no change", "least_change_taken_as_resolved": "17%"}}}, "atoms_in_the_cell": {"O": 57, "Sn": 16, "Zn": 25}, "density_g_per_cm3": 6.064, "youngs_modulus_gpa": 110.171, "mean_coordination": 4.829, "mean_bond_length_angstrom": 2.02, "formation_energy_ev_per_atom": -1.654, "bulk_modulus_gpa": 93.224, "shear_modulus_gpa": 42.275, "failures": [], "structure_from_the_learned_potential": {"cubic_cell_side_angstrom": 10.718, "positions_angstrom": {"O": [[3.709, 1.095, 0.069], [5.6, 7.2, 6.173], [4.362, 9.024, 0.575], [6.004, 2.56, 2.523], [0.541, 2.6, 3.377], [1.283, 0.877, 0.931], [6.525, 8.182, 8.575], [9.105, 1.485, 8.144], [4.831, 7.76, 3.187], [0.753, 3.954, 0.609], [0.49, 8.271, 7.868], [6.075, 10.312, 6.754], [2.444, 9.839, 9.275], [7.571, 5.842, 4.142], [6.98, 5.546, 9.541], [3.428, 9.688, 5.641], [7.033, 8.212, 0.644], [10.428, 2.733, 5.974], [9.087, 1.556, 0.741], [7.597, 8.594, 4.459], [2.272, 7.515, 5.328], [9.597, 3.954, 9.259], [1.381, 6.444, 2.624], [10.203, 5.483, 4.736], [8.215, 2.957, 3.693], [10.588, 8.342, 4.316], [4.754, 4.912, 7.551], [3.505, 3.436, 9.588], [6.354, 2.477, 7.98], [2.203, 9.477, 2.562], [9.275, 7.603, 1.888], [4.382, 6.168, 10.432], [8.529, 9.72, 7.359], [0.925, 0.123, 6.409], [9.303, 9.752, 10.012], [5.358, 4.491, 4.418], [6.12, 5.642, 1.633], [10.079, 10.044, 2.339], [1.675, 5.92, 9.128], [8.567, 4.72, 1.457], [5.985, 2.039, 5.495], [8.541, 0.56, 4.949], [1.808, 3.66, 7.033], [2.357, 4.392, 4.202], [5.456, 0.046, 4.01], [3.728, 7.575, 8.242], [1.004, 1.825, 9.179], [8.572, 7.211, 6.987], [3.318, 1.887, 4.713], [7.247, 10.652, 2.075], [3.861, 1.217, 7.635], [6.095, 2.984, 10.538], [7.689, 4.365, 6.843], [6.361, 0.363, 9.661], [1.3, 8.399, 0.349], [3.299, 3.59, 1.605], [9.444, 6.837, 9.988]], "Sn": [[0.613, 8.218, 2.301], [2.657, 10.086, 0.602], [4.501, 0.598, 5.767], [7.078, 8.515, 6.455], [5.899, 3.841, 6.301], [5.391, 6.489, 8.705], [7.84, 6.33, 0.486], [7.02, 1.312, 3.859], [7.359, 0.636, 7.908], [7.035, 4.345, 2.878], [8.586, 9.445, 1.131], [4.857, 1.896, 9.31], [1.627, 2.815, 5.218], [1.978, 7.877, 9.192], [2.163, 2.529, 0.122], [9.341, 8.249, 8.555]], "Zn": [[2.865, 4.673, 8.203], [4.688, 7.226, 1.304], [10.104, 0.897, 9.83], [4.78, 4.367, 0.428], [0.068, 5.364, 9.892], [1.362, 6.04, 4.612], [9.276, 9.718, 4.249], [6.147, 9.196, 3.157], [3.258, 8.701, 3.935], [10.625, 1.206, 2.259], [9.898, 0.887, 6.35], [9.843, 3.627, 4.306], [9.577, 3.382, 0.488], [1.636, 4.539, 2.305], [8.795, 5.588, 6.014], [2.005, 0.522, 7.987], [0.084, 3.145, 7.916], [9.088, 6.99, 3.817], [7.713, 3.883, 8.786], [5.761, 9.257, 10.035], [4.057, 3.216, 3.392], [7.022, 1.629, 0.827], [5.69, 6.48, 4.357], [1.079, 8.97, 5.941], [3.81, 7.948, 6.406]]}}, "structure_relaxed_by_dft": {"cubic_cell_side_angstrom": 10.678, "positions_angstrom": {"O": [[3.734, 1.107, 0.118], [5.592, 7.159, 6.167], [4.34, 8.979, 0.564], [5.995, 2.506, 2.465], [0.45, 2.37, 3.497], [1.31, 0.897, 0.98], [6.592, 8.125, 8.542], [9.023, 1.51, 8.141], [4.802, 7.689, 3.172], [0.772, 3.996, 0.657], [0.52, 8.408, 7.785], [6.026, 10.215, 6.722], [2.395, 9.887, 9.246], [7.505, 5.786, 4.143], [6.967, 5.513, 9.505], [3.304, 9.653, 5.625], [6.991, 8.149, 0.662], [10.272, 2.95, 6.005], [9.053, 1.541, 0.747], [7.612, 8.536, 4.405], [2.288, 7.432, 5.369], [9.563, 3.974, 9.267], [1.551, 6.509, 2.668], [10.142, 5.529, 4.624], [8.172, 2.942, 3.72], [10.634, 8.387, 4.325], [4.709, 4.898, 7.508], [3.488, 3.422, 9.561], [6.309, 2.43, 7.921], [2.213, 9.468, 2.559], [9.263, 7.533, 1.884], [4.355, 6.132, 10.358], [8.517, 9.695, 7.296], [0.963, 0.464, 6.25], [9.262, 9.708, 9.951], [5.287, 4.436, 4.398], [6.083, 5.598, 1.616], [10.034, 9.961, 2.302], [1.634, 5.952, 8.95], [8.537, 4.687, 1.475], [5.962, 2.002, 5.453], [8.468, 0.537, 4.959], [1.877, 3.429, 7.057], [2.197, 4.249, 4.218], [5.44, 10.653, 4.006], [3.791, 7.671, 8.264], [0.97, 1.855, 9.213], [8.608, 7.168, 6.902], [3.305, 1.831, 4.692], [7.225, 10.578, 2.065], [3.872, 1.178, 7.612], [6.121, 2.988, 10.448], [7.603, 4.388, 6.866], [6.343, 0.339, 9.637], [1.31, 8.356, 0.335], [3.316, 3.612, 1.619], [9.427, 6.837, 9.945]], "Sn": [[0.629, 8.2, 2.297], [2.66, 10.068, 0.613], [4.475, 0.555, 5.733], [7.09, 8.459, 6.398], [5.857, 3.794, 6.276], [5.395, 6.459, 8.647], [7.822, 6.284, 0.482], [6.981, 1.279, 3.819], [7.307, 0.598, 7.867], [6.984, 4.298, 2.871], [8.548, 9.375, 1.103], [4.836, 1.881, 9.278], [1.535, 2.578, 5.262], [1.986, 7.911, 9.119], [2.169, 2.541, 0.171], [9.328, 8.218, 8.481]], "Zn": [[2.833, 4.635, 8.137], [4.653, 7.171, 1.284], [10.047, 0.883, 9.784], [4.798, 4.354, 0.415], [0.104, 5.381, 9.887], [1.37, 5.968, 4.673], [9.284, 9.706, 4.247], [6.123, 9.113, 3.095], [3.209, 8.563, 3.909], [10.532, 1.154, 2.228], [9.774, 1.079, 6.299], [9.847, 3.667, 4.185], [9.568, 3.368, 0.512], [1.717, 4.642, 2.291], [8.784, 5.482, 5.969], [1.985, 0.649, 7.964], [0.08, 3.191, 7.923], [9.003, 6.997, 3.813], [7.672, 3.81, 8.792], [5.727, 9.189, 9.97], [3.951, 3.207, 3.436], [6.994, 1.6, 0.803], [5.631, 6.413, 4.356], [1.167, 9.096, 5.874], [3.816, 7.931, 6.398]]}}, "run_times": ["melt and quench on the learned potential PET-MAD-S 1.6 (with VASP's single points, to correct its pressure), 6 runs (98 atoms): 2,472 to 4,086 s each on 16 vCPUs (AMD EPYC, Intel Xeon).", "r²SCAN+rVV10 relaxation in VASP, 6 runs (98 atoms): 671 to 2,351 s each on 16 vCPUs (AMD EPYC, Intel Xeon).", "r²SCAN response to a field in VASP, 4 runs (98 atoms): 1,391 to 4,835 s each on 16 vCPUs (AMD EPYC, Intel Xeon).", "r²SCAN+rVV10 force constants in VASP, 4 runs (98 atoms): 1,527 to 6,113 s each on 16 vCPUs (AMD EPYC).", "r²SCAN+rVV10 elastic constants in VASP, 6 runs (98 atoms): 2,674 to 4,249 s each on 16 vCPUs (AMD EPYC, Intel Xeon).", "HSE06 levels in VASP, 4 runs (98 atoms): 234 to 371 s each on 16 vCPUs (AMD EPYC, Intel Xeon).", "r²SCAN optical spectrum in VASP, 4 runs (98 atoms): 1,458 to 1,722 s each on 16 vCPUs (AMD EPYC, Intel Xeon)."]}